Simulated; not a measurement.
{"series": "Selective deposition: SiHCl₃ [trichlorosilane], with no inhibitor, on two surfaces. The first is each member in turn, and the second is amorphous SiO₂ with 4.1 OH per nm²", "what_changes": "the first surface", "about": "These values are gathered from the members' own records, and the series may have further members that aren't given here. A pair of members is compared in the methods that have both. The methods disagree on it if two put it in opposite orders, each by more than any stated margin, and it's otherwise too close to tell if one is within that margin. Signs are counted likewise. A percentage is null where the mean size is within the margin. Agreement between methods doesn't show that they're right.", "quantities": [{"quantity": "log₁₀ of the precursor's uptake on the first surface over that on the second, at 250 °C", "methods_and_checks": ["Plane-wave PAW DFT, on periodic slabs. Learned potentials quenched any glass and proposed the poses and paths, and r²SCAN+rVV10 refined the lowest, so it gives the structures, bond lengths and charges. The other functionals' energies are single points on those structures, with hybrids only where the slab has a gap. A lower pose or path may exist, and only a few sorts of first reaction were searched. Rates are by transition-state theory, with the precursor at 10 Pa, and some vibrations only estimated. They can't exceed the collisions, so methods that reach that limit agree whatever their barriers. The precursor's uptake is how often an empty site gains it for at least a second. Where the bound molecule stays that long, every collision is assumed to count, less any that a calculated saddle before that state turns back. Otherwise it's the collisions times the chance of its likeliest reaction that leaves its central atom there. It has a range where a product can fall back or carry that atom off, or where the whole molecule, if it ignored its neighbours, would fill most sites but leaves within a second, as the further step that uses that state up takes a second or no time. Where r²SCAN+rVV10 has a by-product leave within that second, its calculated exit is the further step, and gives no range. A method that gives a member such a range has no value for it, so the tallies leave it out, and can overstate the agreement. An H that splits off on a metal is assumed not to return. rev-vdW-DF2 and optB88-vdW are close kin, so their agreement shows little. A star marks what is bound to the surface, and ·H a molecule or ligand that has taken up a hydrogen. This method's transition states missed our check against measurements: r²SCAN+rVV10 put 18 of 19, mostly of small molecules on silicon and metals, lower against the gas than experiments do, and was off by 0.38 eV on average (76% of their mean size, or 3.7 decades in a rate at 250 °C), and rev-vdW-DF2 by 0.30 eV (59%). A second check judged r²SCAN+rVV10's mean errors by pass marks that we fixed beforehand. Its measurements are mostly of small molecules, and its desorptions mostly of weakly bound ones, near 200 K. The 55 free-energy barriers to desorption from metals were 22% off, mostly too high, which passes, but is no better than guessing one value for all (rev-vdW-DF2 was 30% off, mostly too low, and misses). Without Au and Ag r²SCAN+rVV10's error is 32%, which would miss. The 31 on bare oxides and graphite were 18% off, which passes (rev-vdW-DF2 was 29% off, and misses). The 20 prefactors of desorption were 1.5 decades off, mostly too high, which only just passes, but is no better than guessing one value for all. The 16 free-energy barriers to a first reaction on metals were 26% off, mostly too low, which misses (rev-vdW-DF2 was 26% off, mostly too low, and misses). The 14 free-energy barriers to a layer's decomposition on metals were 51% off, mostly too high, which misses, and is no better than guessing one value for all (rev-vdW-DF2 was 50% off, and misses). The worst was four times too high, in a perfect layer that left its fragments no free site, and 3 more layers gave no value. The 10 chances that a precursor reacts at a collision were 4.2 decades off, too high in 8, which misses, and is no better than guessing one value for all (rev-vdW-DF2 was 4.0 decades off, too high in 8, and misses). About half of those references are our estimates from the dose that saturates a face, whereas the calculation is for its best site. The 12 chances that H₂ or CH₄ reacts at a collision with a metal were 1.6 decades off, too high in 12, which passes (rev-vdW-DF2 was 1.0 decades off, too high in 10, and passes). The 43 full layers' densities were 27% off, which misses. On metals the outcome was right for 42 of 43 molecules that react on heating, and 18 of 27 that leave whole, which misses. Another 5 of its slowest cases hadn't ended. No rate was checked for a precursor of Mo, Ru or Hf, on a native oxide, or for any precursor on a layer. Such calculations failed our test of whether they predict a measured selectivity. A kinetic rule, which we fixed beforehand, turned their energies into a call of growth on one surface, on the other, or with no selectivity. It was right for 22 of 50 published cases (44%), where always saying “no selectivity” is right for 25. Of the 25 selective cases it got 6 and had 3 backwards, and it called 9 of the other 25 selective. Where all the functionals agreed it was right for 19 of 38. On 24 further cases it got 11, as does that same guess. This tests the slabs, the energies and that rule together, and says nothing of any one energy's accuracy. The simpler comparisons of rates that are given here weren't tested themselves, and neither they nor the methods' agreement should be read as a forecast of whether or where a film grows. Each surface is one small, ideal patch, which is taken to stay as it is. A rate is that of the most reactive site that was found, however scarce, so a face with few such sites can seem as reactive as one with many. Steps, grain boundaries, dirt, later reactions, the precursor's decomposition in the gas and the growth of nuclei are left out, so a ratio of first steps' rates isn't a film's selectivity."], "members": [{"member": "Ge(100)-(2×1), with one H on each dimer atom", "note": "By r²SCAN+rVV10, on H-terminated Ge the precursor is taken up by reacting (Ge–H* + SiHCl₃ → Ge–SiHCl₂* + HCl), at under 10^-10 s⁻¹. On H-terminated Ge every H is taken to stay, but some may leave as H₂ at this temperature, and the uptake at the freed atoms, which is left out, could be far faster and so overturn any lead of the other face's. On SiO₂ the precursor is taken up by reacting (O–H* + SiHCl₃ → O–SiHCl₂* + HCl), at about 10^-4 s⁻¹. On SiO₂ that reaction may have an easier way than the one that is given, so the rate may be too low. Its calculated uptake is at least tenfold faster on SiO₂ by all 4 methods. It's under 10^-4 s⁻¹ on both by rev-vdW-DF2. Its reaction on SiO₂ has these doubts. Its top is that of an earlier step, on the one way that DFT traced back from its path's start, and another way might be lower. Our H-terminated Ge(100) is taken to keep all its H, but a dimer's loss of H₂ costs only 1.3 eV on average in r²SCAN+rVV10. So a hot face has some bare dimers, whose reactions are left out, and can outweigh those that are given."}, {"member": "Si(100)-(2×1), with one Cl on each dimer atom", "note": "By r²SCAN+rVV10, on Cl-terminated Si the precursor is taken up by reacting (SiHCl₃ → SiHCl₂* + Cl*, opening one of the face's Si–Si bonds), at under 10^-10 s⁻¹. On Cl-terminated Si part of that reaction's way has no calculated top, so the rate may be too high. On SiO₂ the precursor is taken up by reacting (O–H* + SiHCl₃ → O–SiHCl₂* + HCl), at about 10^-4 s⁻¹. On SiO₂ that reaction may have an easier way than the one that is given, so the rate may be too low. Its calculated uptake is at least tenfold faster on SiO₂ by all 4 methods. It's under 10^-4 s⁻¹ on both by rev-vdW-DF2. Its reaction on Cl-terminated Si has these doubts. Its saddle is DFT's version of a proposed path's top, and wasn't joined to the reactants and the product, so a higher one may lie on the way. Its reaction on SiO₂ has these doubts. Its top is that of an earlier step, on the one way that DFT traced back from its path's start, and another way might be lower."}, {"member": "Si(100)-(2×1), with one H on each dimer atom", "note": "By r²SCAN+rVV10, on H-terminated Si the precursor is taken up by reacting (Si–H* + SiHCl₃ → Si–SiHCl₂* + HCl), at under 10^-10 s⁻¹. On SiO₂ the precursor is taken up by reacting (O–H* + SiHCl₃ → O–SiHCl₂* + HCl), at about 10^-4 s⁻¹. On SiO₂ that reaction may have an easier way than the one that is given, so the rate may be too low. Its calculated uptake is at least tenfold faster on SiO₂ by all 5 methods. It's under 10^-4 s⁻¹ on both by rev-vdW-DF2. Its reaction on SiO₂ has these doubts. Its top is that of an earlier step, on the one way that DFT traced back from its path's start, and another way might be lower. Our H-terminated Si(100) is taken to keep all its H, but a dimer's loss of H₂ costs only 2.2 eV on average in r²SCAN+rVV10. So a hot face has some bare dimers, whose reactions are left out, and can outweigh those that are given."}, {"member": "Si(110), with one H on each top Si atom", "note": "By r²SCAN+rVV10, on H-terminated Si(110) the precursor is taken up by reacting (Si–H* + SiHCl₃ → Si–SiHCl₂* + HCl), at under 10^-10 s⁻¹. On SiO₂ the precursor is taken up by reacting (O–H* + SiHCl₃ → O–SiHCl₂* + HCl), at about 10^-4 s⁻¹. On SiO₂ that reaction may have an easier way than the one that is given, so the rate may be too low. Its calculated uptake is at least tenfold faster on SiO₂ by all 5 methods. It's under 10^-4 s⁻¹ on both by rev-vdW-DF2. Its reaction on SiO₂ has these doubts. Its top is that of an earlier step, on the one way that DFT traced back from its path's start, and another way might be lower."}, {"member": "Si₀.₅Ge₀.₅(100)-(2×1), with one Cl on each dimer atom", "note": "By r²SCAN+rVV10, on Cl-terminated SiGe the precursor is taken up by reacting (SiHCl₃ → SiHCl₂* + Cl*, opening one of the face's Si–Ge bonds), at under 10^-10 s⁻¹. On Cl-terminated SiGe that reaction may have an easier way than the one that is given, so the rate may be too low. On SiO₂ the precursor is taken up by reacting (O–H* + SiHCl₃ → O–SiHCl₂* + HCl), at about 10^-4 s⁻¹. On SiO₂ that reaction may have an easier way than the one that is given, so the rate may be too low. Its calculated uptake is at least tenfold faster on SiO₂ by all 5 methods. It's under 10^-4 s⁻¹ on both by rev-vdW-DF2. Its reaction on Cl-terminated SiGe has these doubts. A path with a saddle 0.84 eV lower was passed over, for its poorer product or its other stages. Its reaction on SiO₂ has these doubts. Its top is that of an earlier step, on the one way that DFT traced back from its path's start, and another way might be lower."}, {"member": "Si₀.₅Ge₀.₅(100)-(2×1), with one H on each dimer atom", "note": "By r²SCAN+rVV10, on H-terminated SiGe the precursor is taken up by reacting (Ge–H* + SiHCl₃ → Ge–SiHCl₂* + HCl), at under 10^-10 s⁻¹. On H-terminated SiGe part of that reaction's way has no calculated top, so the rate may be too high. On H-terminated SiGe every H is taken to stay, but some may leave as H₂ at this temperature, and the uptake at the freed atoms, which is left out, could be far faster and so overturn any lead of the other face's. On SiO₂ the precursor is taken up by reacting (O–H* + SiHCl₃ → O–SiHCl₂* + HCl), at about 10^-4 s⁻¹. On SiO₂ that reaction may have an easier way than the one that is given, so the rate may be too low. Its calculated uptake is at least tenfold faster on SiO₂ by all 5 methods. It's under 10^-4 s⁻¹ on both by rev-vdW-DF2. Its reaction on H-terminated SiGe has these doubts. Its path passes through a neutral SiH₂Cl₂ with no bond to the face, and then climbs 1.54 eV. That molecule may desorb first, so this rate is an upper limit. Its reaction on SiO₂ has these doubts. Its top is that of an earlier step, on the one way that DFT traced back from its path's start, and another way might be lower. Our H-terminated SiGe(100) is taken to keep all its H, but a dimer's loss of H₂ costs only 1.7 eV on average in r²SCAN+rVV10. So a hot face has some bare dimers, whose reactions are left out, and can outweigh those that are given."}, {"member": "bare Ge(100), with buckled dimers (p(2×2))", "note": "By r²SCAN+rVV10, on bare Ge the precursor is taken up by reacting (SiHCl₃ → SiHCl₂* + Cl* (one of its paths)), at about 10^0 s⁻¹. On SiO₂ the precursor is taken up by reacting (O–H* + SiHCl₃ → O–SiHCl₂* + HCl), at about 10^-4 s⁻¹. On SiO₂ that reaction may have an easier way than the one that is given, so the rate may be too low. Its calculated uptake is at least tenfold faster on bare Ge by all 4 methods. Its binding on bare Ge has these doubts. Scissions were searched for within a row of dimers. One across the trough between two rows is given only if a pose fell that way, and its top might be lower, as one molecule's was by 0.25 eV. Its reaction on SiO₂ has these doubts. Its top is that of an earlier step, on the one way that DFT traced back from its path's start, and another way might be lower.", "r²SCAN+rVV10": 3.3, "rev-vdW-DF2": 3.7, "optB88-vdW": 3.1, "HSE06-D3(BJ)": 4.6}, {"member": "bare Si(100), with buckled dimers (p(2×2))", "note": "By r²SCAN+rVV10, on bare Si the precursor is taken up by reacting (SiHCl₃ → SiHCl₂* + Cl* (one of its paths)), at about 10^2 s⁻¹. On SiO₂ the precursor is taken up by reacting (O–H* + SiHCl₃ → O–SiHCl₂* + HCl), at about 10^-4 s⁻¹. On SiO₂ that reaction may have an easier way than the one that is given, so the rate may be too low. Its calculated uptake is at least tenfold faster on bare Si by all 4 methods. Its binding on bare Si has these doubts. Scissions were searched for within a row of dimers. One across the trough between two rows is given only if a pose fell that way, and its top might be lower, as one molecule's was by 0.25 eV. Its reaction on SiO₂ has these doubts. Its top is that of an earlier step, on the one way that DFT traced back from its path's start, and another way might be lower.", "r²SCAN+rVV10": 5.3, "rev-vdW-DF2": 6.1, "optB88-vdW": 5.3, "HSE06-D3(BJ)": 6.8}, {"member": "bare Si₀.₅Ge₀.₅(100), with buckled dimers (p(2×2))", "note": "By r²SCAN+rVV10, on bare SiGe the precursor is taken up by reacting (SiHCl₃ → SiHCl₂* + Cl* (one of its paths)), at about 10^1 s⁻¹. On SiO₂ the precursor is taken up by reacting (O–H* + SiHCl₃ → O–SiHCl₂* + HCl), at about 10^-4 s⁻¹. On SiO₂ that reaction may have an easier way than the one that is given, so the rate may be too low. Its calculated uptake is at least tenfold faster on bare SiGe by all 4 methods. Its binding on bare SiGe has these doubts. Scissions were searched for within a row of dimers. One across the trough between two rows is given only if a pose fell that way, and its top might be lower, as one molecule's was by 0.25 eV. Its reaction on SiO₂ has these doubts. Its top is that of an earlier step, on the one way that DFT traced back from its path's start, and another way might be lower.", "r²SCAN+rVV10": 4.2, "rev-vdW-DF2": 4.3, "optB88-vdW": 3.7, "HSE06-D3(BJ)": 5.5}], "agreement": {"margin": 1.0, "all methods": {"on_each_member's_sign": {"agree": 3, "disagree": 0}, "on_each_pair's_order": {"agree": 2, "disagree": 0, "too_close_to_tell": 1}}, "rev-vdW-DF2 against r²SCAN+rVV10": {"on_each_member's_sign": {"agree": 3, "disagree": 0}, "on_each_pair's_order": {"agree": 2, "disagree": 0, "too_close_to_tell": 1}, "mean_difference": 0.433, "mean_absolute_difference_as_percent_of_the_mean_size": 10.2, "mean_absolute_difference_in_changes_between_members_as_percent_of_their_mean_size": 35.0}, "optB88-vdW against r²SCAN+rVV10": {"on_each_member's_sign": {"agree": 3, "disagree": 0}, "on_each_pair's_order": {"agree": 2, "disagree": 0, "too_close_to_tell": 1}, "mean_difference": -0.233, "mean_absolute_difference_as_percent_of_the_mean_size": 5.5, "mean_absolute_difference_in_changes_between_members_as_percent_of_their_mean_size": 25.0}, "HSE06-D3(BJ) against r²SCAN+rVV10": {"on_each_member's_sign": {"agree": 3, "disagree": 0}, "on_each_pair's_order": {"agree": 2, "disagree": 0, "too_close_to_tell": 1}, "mean_difference": 1.37, "mean_absolute_difference_as_percent_of_the_mean_size": 32.0, "mean_absolute_difference_in_changes_between_members_as_percent_of_their_mean_size": 10.0}}}, {"quantity": "the precursor's binding energy on the first clean surface less that on the second, in eV, which is negative where the first binds it more strongly", "methods_and_checks": ["Plane-wave PAW DFT, on periodic slabs. Learned potentials quenched any glass and proposed the poses and paths, and r²SCAN+rVV10 refined the lowest, so it gives the structures, bond lengths and charges. The other functionals' energies are single points on those structures, with hybrids only where the slab has a gap. A lower pose or path may exist, and only a few sorts of first reaction were searched. This method's transition states missed our check against measurements: r²SCAN+rVV10 put 18 of 19, mostly of small molecules on silicon and metals, lower against the gas than experiments do, and was off by 0.38 eV on average (76% of their mean size, or 3.7 decades in a rate at 250 °C), and rev-vdW-DF2 by 0.30 eV (59%). A second check judged r²SCAN+rVV10's mean errors by pass marks that we fixed beforehand. Its measurements are mostly of small molecules, and its desorptions mostly of weakly bound ones, near 200 K. The 55 free-energy barriers to desorption from metals were 22% off, mostly too high, which passes, but is no better than guessing one value for all (rev-vdW-DF2 was 30% off, mostly too low, and misses). Without Au and Ag r²SCAN+rVV10's error is 32%, which would miss. The 31 on bare oxides and graphite were 18% off, which passes (rev-vdW-DF2 was 29% off, and misses). The 20 prefactors of desorption were 1.5 decades off, mostly too high, which only just passes, but is no better than guessing one value for all. The 16 free-energy barriers to a first reaction on metals were 26% off, mostly too low, which misses (rev-vdW-DF2 was 26% off, mostly too low, and misses). The 14 free-energy barriers to a layer's decomposition on metals were 51% off, mostly too high, which misses, and is no better than guessing one value for all (rev-vdW-DF2 was 50% off, and misses). The worst was four times too high, in a perfect layer that left its fragments no free site, and 3 more layers gave no value. The 10 chances that a precursor reacts at a collision were 4.2 decades off, too high in 8, which misses, and is no better than guessing one value for all (rev-vdW-DF2 was 4.0 decades off, too high in 8, and misses). About half of those references are our estimates from the dose that saturates a face, whereas the calculation is for its best site. The 12 chances that H₂ or CH₄ reacts at a collision with a metal were 1.6 decades off, too high in 12, which passes (rev-vdW-DF2 was 1.0 decades off, too high in 10, and passes). The 43 full layers' densities were 27% off, which misses. On metals the outcome was right for 42 of 43 molecules that react on heating, and 18 of 27 that leave whole, which misses. Another 5 of its slowest cases hadn't ended. No rate was checked for a precursor of Mo, Ru or Hf, on a native oxide, or for any precursor on a layer. These are calculated steps on ideal slabs, and no forecast of whether or where a film grows, even where the methods agree. A rule that we built on such steps called 22 of 50 published cases of selective deposition rightly (44%), where always saying “no selectivity” gets 25."], "members": [{"member": "Ge(100)-(2×1), with one H on each dimer atom", "note": "Our H-terminated Ge(100) is taken to keep all its H, but a dimer's loss of H₂ costs only 1.3 eV on average in r²SCAN+rVV10. So a hot face has some bare dimers, whose reactions are left out, and can outweigh those that are given.", "r²SCAN+rVV10": 0.31, "rev-vdW-DF2": 0.31, "optB88-vdW": 0.42, "HSE06-D3(BJ)": 0.31, "ωB97M-V": 0.25}, {"member": "Si(100)-(2×1), with one Cl on each dimer atom", "r²SCAN+rVV10": 0.36, "rev-vdW-DF2": 0.33, "optB88-vdW": 0.44, "HSE06-D3(BJ)": 0.45, "ωB97M-V": 0.38}, {"member": "Si(100)-(2×1), with one H on each dimer atom", "note": "Our H-terminated Si(100) is taken to keep all its H, but a dimer's loss of H₂ costs only 2.2 eV on average in r²SCAN+rVV10. So a hot face has some bare dimers, whose reactions are left out, and can outweigh those that are given.", "r²SCAN+rVV10": 0.33, "rev-vdW-DF2": 0.27, "optB88-vdW": 0.4, "HSE06-D3(BJ)": 0.32, "ωB97M-V": 0.29}, {"member": "Si(110), with one H on each top Si atom", "r²SCAN+rVV10": 0.34, "rev-vdW-DF2": 0.28, "optB88-vdW": 0.41, "HSE06-D3(BJ)": 0.38, "ωB97M-V": 0.32}, {"member": "Si₀.₅Ge₀.₅(100)-(2×1), with one Cl on each dimer atom", "r²SCAN+rVV10": 0.35, "rev-vdW-DF2": 0.33, "optB88-vdW": 0.45, "HSE06-D3(BJ)": 0.41, "ωB97M-V": 0.35}, {"member": "Si₀.₅Ge₀.₅(100)-(2×1), with one H on each dimer atom", "note": "Our H-terminated SiGe(100) is taken to keep all its H, but a dimer's loss of H₂ costs only 1.7 eV on average in r²SCAN+rVV10. So a hot face has some bare dimers, whose reactions are left out, and can outweigh those that are given.", "r²SCAN+rVV10": 0.31, "rev-vdW-DF2": 0.27, "optB88-vdW": 0.4, "HSE06-D3(BJ)": 0.3, "ωB97M-V": 0.28}, {"member": "bare Ge(100), with buckled dimers (p(2×2))", "note": "Its binding on bare Ge has these doubts. Scissions were searched for within a row of dimers. One across the trough between two rows is given only if a pose fell that way, and its top might be lower, as one molecule's was by 0.25 eV.", "r²SCAN+rVV10": 0.14, "rev-vdW-DF2": 0.17, "optB88-vdW": 0.3, "HSE06-D3(BJ)": 0.1}, {"member": "bare Si(100), with buckled dimers (p(2×2))", "note": "Its binding on bare Si has these doubts. Scissions were searched for within a row of dimers. One across the trough between two rows is given only if a pose fell that way, and its top might be lower, as one molecule's was by 0.25 eV.", "r²SCAN+rVV10": 0.2, "rev-vdW-DF2": 0.14, "optB88-vdW": 0.28, "HSE06-D3(BJ)": 0.17}, {"member": "bare Si₀.₅Ge₀.₅(100), with buckled dimers (p(2×2))", "note": "Its binding on bare SiGe has these doubts. Scissions were searched for within a row of dimers. One across the trough between two rows is given only if a pose fell that way, and its top might be lower, as one molecule's was by 0.25 eV.", "r²SCAN+rVV10": 0.18, "rev-vdW-DF2": 0.18, "optB88-vdW": 0.31, "HSE06-D3(BJ)": 0.11}], "agreement": {"margin": 0.05, "all methods": {"on_each_member's_sign": {"agree": 9, "disagree": 0}, "on_each_pair's_order": {"agree": 18, "disagree": 0, "too_close_to_tell": 18}}, "rev-vdW-DF2 against r²SCAN+rVV10": {"on_each_member's_sign": {"agree": 9, "disagree": 0}, "on_each_pair's_order": {"agree": 18, "disagree": 0, "too_close_to_tell": 18}, "mean_difference": -0.0267, "mean_absolute_difference_as_percent_of_the_mean_size": 11.9, "mean_absolute_difference_in_changes_between_members_as_percent_of_their_mean_size": 40.2}, "optB88-vdW against r²SCAN+rVV10": {"on_each_member's_sign": {"agree": 9, "disagree": 0}, "on_each_pair's_order": {"agree": 18, "disagree": 0, "too_close_to_tell": 18}, "mean_difference": 0.0989, "mean_absolute_difference_as_percent_of_the_mean_size": 35.3, "mean_absolute_difference_in_changes_between_members_as_percent_of_their_mean_size": 36.7}, "HSE06-D3(BJ) against r²SCAN+rVV10": {"on_each_member's_sign": {"agree": 9, "disagree": 0}, "on_each_pair's_order": {"agree": 19, "disagree": 0, "too_close_to_tell": 17}, "mean_difference": 0.00333, "mean_absolute_difference_as_percent_of_the_mean_size": 13.9, "mean_absolute_difference_in_changes_between_members_as_percent_of_their_mean_size": 64.5}, "ωB97M-V against r²SCAN+rVV10": {"on_each_member's_sign": {"agree": 6, "disagree": 0}, "on_each_pair's_order": {"agree": 0, "disagree": 0, "too_close_to_tell": 15}, "mean_difference": -0.0217, "mean_absolute_difference_as_percent_of_the_mean_size": 8.5, "mean_absolute_difference_in_changes_between_members_as_percent_of_their_mean_size": null}}}]}